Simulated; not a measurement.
{"formula": "Nb3B3C", "space_group": "Cmcm", "property": "dilute substitutional solute", "of": {"solute": "O", "on_the_site_of": "C"}, "method": {"name": "r²SCAN supercell, relaxed in a fixed cell and corrected for its strain", "program": "dft", "known_error": "In pure non-magnetic metals, plain r²SCAN missed 22 measured heats of solution by 0.13 eV on average and up to 0.5, 32 changes of volume by 0.6 Å³ and up to 3.8, with transition metals' the worst, and 18 bindings with a vacancy by 0.07 eV and up to 0.2, and all three heats at saturation were 0.3 to 0.7 eV too high; no compound was checked."}, "notes": ["One atom of O took the place of one of C in a supercell of 126 atoms that repeats every 9.4 Å, and the atoms were relaxed in the fixed cell."], "structure": {"cell": {"a": 3.265, "b": 28.697, "c": 3.131}, "sites": [["Nb", "4c", 0, 0.0468, 0.25], ["Nb", "4c", 0, 0.7126, 0.25], ["Nb", "4c", 0, 0.862, 0.25], ["B", "4c", 0, 0.421, 0.25], ["B", "4c", 0, 0.4845, 0.25], ["B", "4c", 0, 0.6124, 0.25], ["C", "4c", 0, 0.7877, 0.25]], "relaxed_in": "r²SCAN", "starting_structure": "a measured one from the Crystallography Open Database"}, "values": {"replaces": "C", "heat_of_solution_from_its_element_eV": -2.83, "chemical_potential_of_the_replaced_atom_for_that_heat_from_its_element_eV": -0.18, "heat_of_solution_at_saturation_eV": 1.04, "change_of_volume_Å3_per_solute_atom": -0.8}, "ground_state": {"method": "r²SCAN", "program": "dft", "energy_above_hull_meV_per_atom": 2, "magnetic_order": "none"}, "notes_on_the_results": {"notes": ["Its heat of solution on C is −2.83 eV, counted from O₂ molecules, so dissolving it gives off heat. That is for the growth of the host that favours the solute most, with a chemical potential, counted from the element at 0 K, of −0.18 eV for C, in equilibrium with solid Nb₂B₃ from the Materials Project, solid Nb₇B₆C₃ from the Materials Project and solid Nb₃B₄ from the Materials Project. At saturation the heat on C is 1.04 eV, with chemical potentials, counted from the elements at 0 K, of −3.86 eV for O and −0.18 eV for C, in equilibrium with solid Nb₂B₃ from the Materials Project, solid Nb₇B₆C₃ from the Materials Project, solid Nb₃B₄ from the Materials Project and solid B₂O₃ from the Materials Project. The higher the heat at saturation, the less dissolves there. The other elements' sites weren't calculated, and may be cheaper.", "Relaxing moves the nearest atoms: 6 Nb by between 0.01 Å inwards and 0.20 Å outwards. The O ends 0.06 Å off the site, and as nearest neighbours has 6 Nb at 2.18 to 2.36 Å. By the cell's stress and the host's bulk modulus, each atom of O would shrink the crystal by 0.8 Å³, or 8% of a mean atom's volume. This state has no moments, and no run started with one on the solute.", "No site between the atoms was calculated. The cell was relaxed again after the O had been pushed 0.3 Å off its place, so that no symmetry could hold it. That gained no more than 0.02 eV. A lower form may still have been missed. Zero-point motion and the entropy of vibrations are left out."]}, "run_times": {"this_property": ["Choice of a supercell, 2 runs: 1 to 2 s each on 16 vCPUs (Intel Xeon).", "r²SCAN single point, 5 runs: from 36 s (14 atoms, 1,080 k-points) to 3.6 min (126 atoms, 120 k-points) on 16 vCPUs (AMD EPYC), summing to 7.3 min.", "r²SCAN relaxation in a fixed cell, 3 runs (126 atoms, 15 k-points): from 89 s (7 steps) to 2.0 min (6 steps) on 16 vCPUs (AMD EPYC), summing to 5.2 min.", "Together these used 3.4 vCPU-hours.", "Its runs, timed or not, include those on the perfect crystal, but not any shared ones behind its elements' energies and its competing phases."]}}